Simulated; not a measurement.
{"formula": "SiC", "space_group": "P6_3mc", "property": "surface energy and band edges", "of": {"face": "(0 0 0 1)", "terminations": ["Si, with C at 0.63 Å beneath it as cut", "C, with Si at 0.63 Å beneath it as cut"]}, "method": {"name": "r²SCAN on a slab", "program": "dft"}, "notes": ["The cut breaks 12.2 Si–C (1.89 Å) bonds per nm², for the two new faces together.", "The slab's two sides differ, so its energy and stress are their means, and any pair of numbers is in the order of the terminations.", "The slab is bare and stoichiometric. A learned potential (PET-OMat) chose its cut.", "The remaining notes are on the crystal's structure and ground state.", "The gap in r²SCAN is typically 20 to 30% too narrow, by our tests."], "caution": "Some of these results are doubtful; see the notes after them.", "structure": {"cell": {"a": 3.079, "c": 15.106}, "sites": [["Si", "2a", 0, 0, 0], ["Si", "2b", "1/3", "2/3", 0.1668], ["Si", "2b", "1/3", "2/3", 0.8333], ["C", "2a", 0, 0, 0.3746], ["C", "2b", "1/3", "2/3", 0.0418], ["C", "2b", "1/3", "2/3", 0.7083]], "relaxed_in": "r²SCAN", "starting_structure": "a measured one from the Crystallography Open Database", "slab": {"atoms": 24, "thickness_A": 30.2, "surface_cell": {"a": 3.08, "b": 3.08, "gamma": 120.0}}}, "values": {"mean_surface_energy_J_per_m2": null, "ionisation_energy_eV": null, "electron_affinity_eV": null}, "ground_state": {"method": "r²SCAN", "program": "dft", "energy_above_hull_meV_per_atom": 0, "magnetic_order": "none"}, "notes_on_the_results": {"notes": ["As cut, the slab has an electric field inside, from a polar cut or from charge that passes between its sides, and it wasn't relaxed. Another termination of this face needn't have one. Such a field tilts a slab's levels, and makes its energy depend on its thickness. So its figures are unreliable, and none is given as a value.", "The remaining notes are on the crystal's structure and ground state.", "One structure of this formula that might lie lower, SiC (a second form in space group R3m, with 98 atoms in its primitive cell), went uncalculated, so the energy above the hull may be too low."], "on_the_method": {"known_error": "None applies, since it gives no value."}}, "run_times": {"this_property": ["The learned potential PET-OMat, screening and relaxations of candidate slabs, 5 runs: from 42 s (at most 128 atoms, 1 face) to 7.5 min (at most 128 atoms, 12 faces) on 16 vCPUs, summing to 14 min.", "r²SCAN relaxation in a fixed cell, 8 runs (cell with vacuum): from 1.7 min (84 atoms, 8 k-points, 4 steps) to 12 min (144 atoms, 18 k-points, 4 steps) on 16 vCPUs, summing to 44 min.", "r²SCAN single point, 16 runs: from 12 s (24 atoms, 324 k-points, cell with vacuum) to 23 min (144 atoms, 36 k-points, cell with vacuum) on 16 vCPUs, summing to 54 min.", "r²SCAN single point, 7 runs: from 3 s (12 atoms, 98 k-points) to 36 s (24 atoms, 80 k-points) on 4 vCPUs (AMD EPYC), summing to 2.3 min.", "r²SCAN single point with band energies, 2 runs (cell with vacuum): 5.0 min (132 atoms, 12 k-points, bands at 18 k-points) and 12 min (144 atoms, 36 k-points, bands at 14 k-points) on 16 vCPUs (AMD EPYC).", "r²SCAN single point with band energies, 2 runs (12 atoms, bands at 1 k-point): 4 s (128 k-points) and 4 s (98 k-points) on 4 vCPUs (AMD EPYC).", "HSE06 single point, 3 runs: from 20 s (12 atoms, 128 k-points) to 31 min (84 atoms, 8 k-points, cell with vacuum) on 16 vCPUs, summing to 38 min.", "HSE06 single point, unfinished (96 atoms, 8 k-points, cell with vacuum): 5.0 h on 16 vCPUs (AMD EPYC).", "Together these used 125 vCPU-hours.", "These runs were for 6 cuts of its faces together."]}}